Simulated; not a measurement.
{"formula": "Sc4ZrAg3", "space_group": "P4/mmm", "property": "relaxed structure and formation energy", "method": {"name": "r²SCAN", "program": "dft", "known_error": "On alloys and other crystals with few anions or none in our tests, it missed measured formation enthalpies by 0.05 eV per atom and volumes by 1.5% on average. Its competing phases and elements may have used any of our builds. Put on one zero, their energies agreed within 0.13 meV per atom in nine of ten, but about one magnetic run in fifty ended in another state."}, "notes": ["A learned potential took the relaxation's first steps, and DFT finished it. No distortion of lower symmetry was looked for, except any that an order of spins or orbitals brings, so the crystal may be unstable against one.", "The hull is built from a list of measured and predicted phases of these elements, in the same method. Most of those were relaxed by a learned potential and then loosely by DFT, which in a few left the potential's cell as it was.", "In our tests the cohesive energies of 22 transition metals missed by 0.4 eV per atom on average, and a compound carries its elements' errors in proportion.", "The states at the Fermi level are averaged over about 0.1 eV.", "A label such as Sc1 counts that element's sites, in the structure's order.", "The formation energy is relative to hcp Sc (ferromagnetic in r²SCAN, unlike the real metal; the moments lower that metal by about 40 meV per Sc atom), ω-Zr (lower in r²SCAN than its usual form) and fcc Ag.", "Our list of phases has no other structure of this formula, so none was compared."], "caution": "Some of these results are doubtful; see the notes after them.", "structure": {"cell": {"a": 3.349, "c": 14.91}, "sites": [["Sc", "2g", 0, 0, 0.1447], ["Sc", "2g", 0, 0, 0.3823], ["Zr", "1c", 0.5, 0.5, 0], ["Ag", "1d", 0.5, 0.5, 0.5], ["Ag", "2h", 0.5, 0.5, 0.2646]], "relaxed_in": "r²SCAN", "before_relaxation": {"source": "a calculated one from the Alexandria database", "space_group": "P4/mmm", "cell": {"a": 3.358, "c": 14.952}, "sites": [["Sc", "2g", 0, 0, 0.142], ["Sc", "2g", 0, 0, 0.3814], ["Zr", "1c", 0.5, 0.5, 0], ["Ag", "1d", 0.5, 0.5, 0.5], ["Ag", "2h", 0.5, 0.5, 0.2634]]}}, "values": {"formation_energy_eV_per_atom": -0.183, "energy_above_hull_meV_per_atom": 25, "cohesive_energy_eV_per_atom": 3.98, "band_gap_eV": 0.0, "states_at_fermi_level_per_eV_per_atom": 1.06, "unenhanced_sommerfeld_coefficient_mJ_per_K2_per_mol_of_atoms": 2.51, "density_g_per_cm3": 5.91, "volume_Å3_per_atom": 20.9, "magnetic_order": "antiferromagnetic", "kind_of_order_is_decided_in_this_method": false, "net_moment_μB_per_formula_unit": 0.0, "dimensions_of_bonding": 3, "is_polar": false, "nearest_neighbours_Å": {"Sc–Ag": 2.95, "Sc–Zr": 3.2}, "neighbours": {"Sc1": "4 Ag at 2.97 Å, 4 Zr at 3.20 Å and 5 Sc (4 at 3.35 and 1 at 3.54 Å)", "Sc2": "8 Ag at 2.95 Å and 6 Sc (4 at 3.35, 1 at 3.51 and 1 at 3.54 Å)", "Zr": "8 Sc at 3.20 Å and 4 Zr at 3.35 Å [cuboctahedron]", "Ag1": "8 Sc at 2.95 Å and 4 Ag at 3.35 Å", "Ag2": "8 Sc (4 at 2.95 and 4 at 2.97 Å) and 4 Ag at 3.35 Å"}, "shortest_distances_of_other_pairs_Å": {"Zr–Ag": 3.95}, "lowest_mixture_of_other_formulas": [{"formula": "ScAg", "space_group": "Pm-3m", "share_of_atoms": 0.531, "formation_energy_eV_per_atom": -0.266, "structure_is_from": "the Materials Project"}, {"formula": "Sc2Ag", "space_group": "Fd-3m", "share_of_atoms": 0.328, "formation_energy_eV_per_atom": -0.195, "structure_is_from": "Alexandria"}, {"formula": "ScZr8", "space_group": "P6/mmm", "share_of_atoms": 0.141, "formation_energy_eV_per_atom": -0.02, "structure_is_by_analogy": true}], "energy_above_that_mixture_meV_per_atom": 25}, "notes_on_the_results": {"notes": ["The magnetic order is undecided, since the lowest states are too close to rank with confidence. DFT often gives a metal weak moments that the real one lacks, so this one's may not be real."]}, "run_times": {"relaxation_and_ground_state": ["The learned potential PET-MAD, first guess at the structure, which DFT may not use (8 atoms): 11 s on 4 vCPUs (AMD EPYC).", "r²SCAN single point, 10 runs: from 10 s (8 atoms, 256 k-points, light settings) to 48 s (16 atoms, 128 k-points, spin-polarised, light settings) on 4 vCPUs (AMD EPYC), summing to 4.1 min.", "r²SCAN single point, 3 runs (16 atoms, spin-polarised): from 18 s (128 k-points, light settings) to 39 s (256 k-points) on 16 vCPUs (AMD EPYC), summing to 78 s.", "r²SCAN relaxation, 2 runs (8 atoms, 256 k-points, spin-polarised, 4 steps): 17 s each on 16 vCPUs (AMD EPYC).", "r²SCAN single point with band energies (16 atoms, 256 k-points, bands at 91 k-points, spin-polarised): 2.2 min on 16 vCPUs (Intel Xeon).", "Together these used 82 vCPU-minutes."]}}